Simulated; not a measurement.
{"guest": "P", "face": "Mo₃Si(110)", "about": "P on the face and between the atoms under it. That bears on whether it gathers at the face of a growing film of Mo3Si, or is buried in it. The face was cut from the crystal with a = 4.89 Å, with Si outermost.", "coverage": "1 P atom in the cell, or 1.5 on each nm²", "method": "Plane-wave PAW DFT in VASP 6.6.1, with its usual datasets at 450 eV. rev-vdW-DF2 made the structures, from the proposals of the learned potential PET-MAD. RPBE, BEEF-vdW and r²SCAN+rVV10 are single points on those, with all lengths scaled to each one's own lattice. The face is an ideal one, in a small cell with no other defect, and energies are electronic unless they say otherwise. The slab is Mo36Si16, 10.1 Å thick with its lowest 16 atoms held, in a cell of 0.68 nm² by 23.9 Å. Its k-mesh is 3×3 for structures and 4×4 shifted for energies, which are extrapolated from a Gaussian smearing of 0.2 eV, and have a dipole correction. The slab's runs have no spin, and each state was tested for a magnet from one start in rev-vdW-DF2. Against rev-vdW-DF2's, lengths are +0.8% in RPBE, +0.4% in BEEF-vdW, -0.2% in r²SCAN+rVV10. A depth is measured from the surface that a ball of radius 4 Å traces as it rolls over the film's nuclei. An atom is on the face where that is negative, shallow down to 2.15 Å, and deep from there to 4.3 Å.", "search": "PET-MAD relaxed 199 starts of the atom, on the face and under it, and found 6 minima that leave the other atoms on their sites. DFT relaxed the lowest few of each zone. A zone's state is the lowest that ended there. Any structure in which whole planes of the film had slid was set aside, even if lower, since these values are for the unfaulted film. PET-MAD then tried 20 bands between near minima, and 48 pushes of the atom. A top is the highest saddle that DFT converged on the lowest route that was found between two states, and was followed down on both sides. A route may begin at any site on the face whose depth is less than −0.8 Å, since moves along the face are taken to be easier. A lower state or route may exist, and a hop this near the face needn't have the bulk's barrier. Last, as a test, each buried state with a film atom over 0.6 Å off its clean site was shaken at random, by about 0.08 Å an atom, and relaxed again. One such shake can miss an unstable state.", "known_errors": ["Our check against measurements, mostly quoted ones, had only lone atoms in pure metals, with no halogen and only two on a lattice site. It added the interstitials' zero-point energies. For the deepest H's energy against the enthalpy of solution in the bulk, in 14 cases (H), rev-vdW-DF2 was off by a mean 0.11 eV (24% of their mean size), and by 21% in the changes between them, which met our mark. The first figure is 42% in RPBE, 52% in BEEF-vdW and 23% in r²SCAN+rVV10. For the face's state against the deepest, beside the enthalpy of segregation, in 15 cases (C, S, Si and H), rev-vdW-DF2 was off by a mean 0.29 eV (23% of their mean size), and by 56% in the changes between them, which missed our mark. The first figure is 25% in RPBE, 25% in BEEF-vdW and 30% in r²SCAN+rVV10. Those on a lattice site were off by 0.70 eV (50%) and 0.75 eV (79%), against measurements that we had marked beforehand as weak.", "For the barriers against measured ones, most of which are of diffusion in the bulk and were set beside the inner hop's, in 15 cases (C, H, N and O), rev-vdW-DF2 was off by a mean 0.24 eV (18% of their mean size), and by 34% in the changes between them, which missed our mark. The first figure is 17% in RPBE, 19% in BEEF-vdW and 19% in r²SCAN+rVV10.", "In random samples, the differences between a case's states and tops moved by a mean 0.01 eV (1% of their mean size) and at most 0.10 eV, in 174 cases, with two more k-points each way in rev-vdW-DF2. Lone atoms' formation energies then moved by a mean 0.01 eV (1% of their mean size) and at most 0.14 eV, in 171 cases. The Bader charges' grid wasn't tested.", "Our DFT code, a second code with its own datasets, differed on the energies between states and tops by a mean 0.02 eV (1% of their mean size) and at most 0.14 eV, in 122 cases, and in r²SCAN+rVV10 by a mean 0.02 eV (1% of their mean size) and at most 0.15 eV, in 122 cases. It didn't repeat the formation energies.", "On lattice sites, a larger slab moved those differences in rev-vdW-DF2 by a mean 0.11 eV (13% of their mean size) and at most 0.53 eV, in 18 cases, and the formation energies by a mean 0.09 eV (5% of their mean size) and at most 0.59 eV, in 20 cases.", "Between the atoms, a larger slab moved those differences in rev-vdW-DF2 by a mean 0.08 eV (4% of their mean size) and at most 0.37 eV, in 9 cases, and the formation energies by a mean 0.05 eV (4% of their mean size) and at most 0.20 eV, in 9 cases.", "With three times the starts, on the same potential, 1 of 119 states and 1 of 15 tops were new or over 0.05 eV lower."], "states": {"on the face": {"formation_energy_eV": {"from": "PH3 less 3/2 H2, in the gas", "rev-vdW-DF2": -1.34, "RPBE": -0.95, "BEEF-vdW": -1.22, "r²SCAN+rVV10": -1.23, "range": "0.39 eV, 33% of their mean size", "signs": "agree"}, "in_rev-vdW-DF2": {"depth_Å": -1.9, "height_over_the_clean_face's_outermost_atoms_Å": 1.35, "nearest_neighbours_Å": {"Si": [2.46, 2.46], "Mo": [2.49, 2.49]}, "bader_charge_e": -0.64, "largest_move_of_a_film_atom_Å": 0.08, "strain_energy_of_the_film_without_its_guests_on_the_structures_mesh_eV": 0.07, "wavenumbers_cm-1": "85 188 316", "it_and_its_neighbours_Å": "P 0.00 0.00 1.35; Si -2.08 -0.07 0.03; Si 2.08 0.07 0.03; Mo -0.13 1.59 -0.56; Mo 0.13 -1.59 -0.56"}}, "shallow": {"formation_energy_eV": {"from": "PH3 less 3/2 H2, in the gas", "rev-vdW-DF2": 1.54, "RPBE": 1.95, "BEEF-vdW": 1.66, "r²SCAN+rVV10": 1.91, "range": "0.41 eV, 23% of their mean size", "signs": "agree"}, "energy_over_that_on_the_face_eV": {"rev-vdW-DF2": 2.89, "RPBE": 2.9, "BEEF-vdW": 2.88, "r²SCAN+rVV10": 3.14, "range": "0.26 eV, 9% of their mean size", "signs": "agree"}, "in_rev-vdW-DF2": {"depth_Å": 0.33, "height_over_the_clean_face's_outermost_atoms_Å": -0.71, "nearest_neighbours_Å": {"Mo": [2.24, 2.39, 2.42, 2.62], "Si": [2.28]}, "bader_charge_e": -0.93, "largest_move_of_a_film_atom_Å": 1.47, "strain_energy_of_the_film_without_its_guests_on_the_structures_mesh_eV": 3.87, "wavenumbers_cm-1": "218 246 490", "it_and_its_neighbours_Å": "P 0.00 0.00 -0.71; Mo 1.75 0.85 0.40; Si -1.63 -1.29 0.23; Mo -2.03 0.89 -1.62; Mo -0.57 -1.67 -2.37; Mo 2.08 -0.48 -2.24"}}, "deep": "No minimum was found that leaves the other atoms on their sites. DFT's starts there ended 2 with one of the film's atoms moved by over 1.5 Å. The lowest structure at that depth, with one of the film's atoms moved by over 1.5 Å, lies +3.32 eV from the state on the face, in rev-vdW-DF2 on the structures' mesh."}, "barriers": {"rates": "By transition-state theory for one atom, at kT/h over the highest in free energy of the top and the two states, with no tunnelling or count of equivalent paths. Only that atom vibrates, harmonically and as in rev-vdW-DF2, with modes under 50 cm⁻¹ raised to that. At a top it has the two modes across its own motion.", "°C": [200, 300, 400], "from the face to the shallow state": {"route": "PET-MAD's route has 3 saddles, of which DFT tried the highest 1. DFT tried the tops of 3 routes.", "inward": {"barrier_eV": {"rev-vdW-DF2": 2.96, "RPBE": 3.04, "BEEF-vdW": 3.03, "r²SCAN+rVV10": 3.33, "range": "0.37 eV, 12% of their mean size"}, "rev-vdW-DF2_zero_point_change_to_the_top_eV": 0.0, "rev-vdW-DF2_prefactor_at_300_°C_per_s": "1.6e+12", "log10_rate_constant_per_s": {"rev-vdW-DF2": [-19.4, -13.9, -10.0], "RPBE": [-20.2, -14.5, -10.6], "BEEF-vdW": [-20.1, -14.4, -10.5], "r²SCAN+rVV10": [-23.3, -17.1, -12.7], "range": [3.9, 3.2, 2.7]}}, "outward": {"no_single_barrier_or_rate": "On PET-MAD the route passes a minimum 2.6 eV under this state, at a depth of -1.1 Å, from which it has to climb 1.5 eV. If it is that deep, it would hold the atom, and the top's height wouldn't give the time that this way takes.", "top_over_this_state_eV": {"rev-vdW-DF2": 0.08, "RPBE": 0.14, "BEEF-vdW": 0.15, "r²SCAN+rVV10": 0.19, "range": "0.11 eV, 79% of their mean size"}}, "top_in_rev-vdW-DF2": {"depth_Å": -0.04, "height_over_the_clean_face's_outermost_atoms_Å": -0.38, "nearest_neighbours_Å": {"Mo": [2.28, 2.41, 2.47, 2.57], "Si": [2.31]}, "bader_charge_e": -0.88, "largest_move_of_a_film_atom_Å": 1.28, "strain_energy_of_the_film_without_its_guests_on_the_structures_mesh_eV": 4.34, "wavenumbers_cm-1": "253 404", "it_and_its_neighbours_Å": "P 0.00 0.00 -0.38; Mo 1.85 1.19 0.23; Si -1.96 -0.87 0.48; Mo -0.39 -1.28 -2.38; Mo -1.78 1.25 -1.54; Mo 1.17 -2.27 -0.60"}, "minima_on_its_two_sides_in_rev-vdW-DF2": {"outer": {"is": "with one of the film's atoms moved by over 1.5 Å", "depth_Å": -1.1, "eV_against_the_top_on_the_structures_mesh": -2.86}, "inner": {"is": "shallow", "depth_Å": 0.3, "eV_against_the_top_on_the_structures_mesh": -0.08}}}}, "doubts": ["Some of these results are doubtful; see the notes after them."], "notes_on_the_results": {"doubts": ["The shallow state has one of the film's atoms 1.5 Å off its site, so its energy includes that rearrangement.", "The shallow state isn't the lowest that was found. A structure with one of the film's atoms moved by over 1.5 Å lies 0.39 eV lower, in rev-vdW-DF2 on the structures' mesh, and such structures weren't sought for themselves."]}, "run_times": ["rev-vdW-DF2 single points on a crystal at several volumes in VASP (8 atoms): 710 s on 16 vCPUs (AMD EPYC).", "RPBE single points on a crystal at several volumes in VASP (8 atoms): 120 s on 16 vCPUs (AMD EPYC).", "BEEF-vdW single points on a crystal at several volumes in VASP (8 atoms): 517 s on 16 vCPUs (Intel Xeon).", "r²SCAN+rVV10 single points on a crystal at several volumes in VASP (8 atoms): 455 s on 16 vCPUs (AMD EPYC).", "a search with the learned potential PET-MAD, 5 runs (52 to 53 atoms): 26 to 1,077 s each on 16 vCPUs (AMD EPYC, Intel Xeon).", "rev-vdW-DF2 relaxation of a slab in VASP, with the learned potential PET-MAD choosing the steps, 9 runs (52 to 53 atoms): 652 to 3,456 s each on 16 vCPUs (AMD EPYC).", "rev-vdW-DF2 single point on a slab in VASP, with Bader's charges by critic2, 4 runs (52 to 53 atoms): 647 to 883 s each on 16 vCPUs (AMD EPYC, Intel Xeon).", "RPBE, BEEF-vdW and r²SCAN+rVV10 single points on a slab in VASP, 4 runs (52 to 53 atoms): 1,604 to 4,215 s each on 16 vCPUs (AMD EPYC).", "rev-vdW-DF2 test for spin in VASP (52 atoms): 1,137 s on 16 vCPUs (AMD EPYC).", "rev-vdW-DF2 test for spin, force constants of a guest, and single point without it in VASP, 3 runs (53 atoms): 2,479 to 5,141 s each on 16 vCPUs (AMD EPYC, Intel Xeon).", "rev-vdW-DF2 search for a saddle in VASP, with the learned potential PET-MAD choosing the steps, 3 runs (53 atoms): 1,253 to 2,622 s each on 16 vCPUs (AMD EPYC, Intel Xeon).", "rev-vdW-DF2 relaxations from a saddle's two sides in VASP, with the learned potential PET-MAD choosing the steps (53 atoms): 4,521 s on 16 vCPUs (AMD EPYC).", "rev-vdW-DF2 relaxation of a molecule, and its single points in four functionals, in VASP, 2 runs (2 to 4 atoms): 132 to 197 s each on 16 vCPUs (AMD EPYC)."]}